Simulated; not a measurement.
{"formula": "RaCa2MgSi2O8", "space_group": "P-3", "property": "band gap", "method": {"name": "HSE06, without phonons or spin–orbit coupling, but for the values that name the coupling", "program": "dft"}, "notes": ["HSE06's band edges were sought on its k-mesh, at points where the ground state's bands lie at or near their edges, and where its own levels pointed to a narrower gap. So a place that symmetry doesn't fix is usually taken from those bands, and is only rough.", "The change that spin–orbit coupling makes to the gap is from HSE06 made self-consistent with it.", "Coordinates of k are in the reciprocal axes of the conventional cell.", "The remaining notes are on the crystal's structure and ground state.", "Rough estimates, from structures that learned potentials relaxed, put some other structures of this formula higher, and DFT didn't calculate them.", "Nearly all the compounds of Ra from which the hull is built are copies of like elements' compounds, so a missing competing phase is likelier than usual."], "values": {"band_gap_eV": 6.67, "gap_type": "indirect", "valence_top_at": "near k = (0.33, 0.31, 0.06)", "conduction_bottom_at": "Γ", "least_direct_gap_eV": 6.81, "least_direct_gap_at": "Γ", "band_gap_with_spin_orbit_eV": 6.64, "least_direct_gap_with_spin_orbit_eV": 6.75}, "structure": {"cell": {"a": 5.46, "c": 6.856}, "sites": [["Ra", "1a", 0, 0, 0], ["Ca", "2d", "1/3", "2/3", 0.3391], ["Mg", "1b", 0, 0, 0.5], ["Si", "2d", "1/3", "2/3", 0.7684], ["O", "2d", "1/3", "2/3", 1.0029], ["O", "6g", 0.1134, 0.3573, 0.6713]], "relaxed_in": "r²SCAN", "starting_structure": "a guess, made by putting other elements into another crystal's structure, with its cell estimated from like compounds, by learned potentials and a fit to DFT's volumes"}, "ground_state": {"method": "r²SCAN", "program": "dft", "energy_above_hull_meV_per_atom": 0, "band_gap_eV": 5.77, "band_gap_with_spin_orbit_eV": 5.75, "magnetic_order": "none"}, "notes_on_the_results": {"on_the_method": {"known_error": "In our tests on 19 crystals other than halides to which it gave over 6 eV, HSE06 missed the measured gap, mostly an edge of absorption, by 0.65 eV on average, and was usually too narrow."}}, "run_times": {"this_property": ["HSE06 single point with band energies, 2 runs (14 atoms): 14 s (18 k-points, bands at 1 k-point) and 28 s (36 k-points, bands at 3 k-points) on 16 vCPUs (Intel Xeon).", "HSE06+SOC single point with band energies (14 atoms, 18 k-points, bands at 1 k-point): 1.9 min on 32 vCPUs (Intel Xeon).", "Together these used 73 vCPU-minutes."]}}